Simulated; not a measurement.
{"material": "bilayer SbAsO₄", "family": "bilayers of layered halides, oxides and other crystals", "design": {"layer": "SbAsO4"}, "joint": "bilayer SbAsO₄", "method": "Two layers in vacuum, at 0 K, with their atoms and lattice relaxed in r²SCAN+rVV10 (PAW, 500 eV, and 700 eV for the lattice). They are also pressed up to 1.2 Å closer and relaxed again, and the lower minimum is kept. Stiffnesses are those between the layers' centres of mass, with each plane of atoms free to move as a whole, and that for shear is the mean of two directions. The parted layers keep the joint's lattice. Where a crystal has two unlike gaps that alternate, only one is calculated. Band gaps are found on a k-mesh, where any spin–orbit shift is r²SCAN's, and any shift to HSE06 is interpolated from a mesh that may be coarser. Energies and forces have no spin–orbit coupling or dipole correction. No other stacking, magnetic order or charge-density wave is sought.", "check_against_measurements": {"summary": "The gap was compared with those of 43 bulk crystals (Crystallography Open Database), 36 of them with halogens outermost. On the 40 that gave a value it was 0.02 Å too wide on average, and 0.11 Å off in a change between two of them, against 1.0 Å for predicting none. Only three had gaps under 2 Å, which came out about 0.16 Å too narrow, and without them the error is 0.09 Å against 0.46. All but one had at most 8 atoms in a layer's cell, as only half of the list does. The comparison leaves out hydroxides, which are unchecked, and five layers with pnictogens outermost that had been compared earlier, one of which was 1.1 Å wider than its bulk crystal. The stiffnesses were compared with 13 crystals' each, nearly all from a bulk crystal's elastic constants or vibrations, which needn't be a bilayer's. A change in the shear stiffness was off by a factor of 2.3, against 2.7 for predicting none, and one in the normal stiffness by a factor of 2.6, which is no better than predicting none. Without that same pnictogen the factors are 1.5 and 1.9. The work of separation is unchecked.", "properties": {"gap between the layers": {"bar": "met", "least_change_taken_as_resolved": "0.35 Å"}}, "failed": {"normal stiffness": "an error in a change of 0.96 in the logarithm, against a bar of 0.25 and 0.88 for predicting no change"}}, "start": "The layers began as they lie in a measured crystal, of space group 11 (the Crystallography Open Database's entry 9011214; Jones et al., Acta Crystallographica B, 1980). Their gap began at 1.89 Å. Once relaxed, they were pressed 1.2 Å closer and relaxed again, which led to the same energy, within 0.002 J/m².", "spins": "The calculation has no spin polarisation.", "k_mesh": [11, 8], "values": {"normal_stiffness_GPa_per_nm": 101.6, "breathing_mode_per_cm": 46.8, "breathing_mode_share_of_rigid_motion": 0.97, "shear_stiffness_GPa_per_nm": 37.8, "shear_modes_per_cm": [26.8, 29.9], "gap_between_outermost_nuclei_angstrom": 1.938, "nearest_atoms": "O–O", "nearest_distance_angstrom": 2.94, "work_of_separation_J_per_m2": 0.435, "rigid_pull_angstrom_and_J_per_m2": [[-0.3595, 0.1144], [-0.1795, 0.023], [0.0005, 0.0], [0.1805, 0.0154], [0.3605, 0.0506], [0.5405, 0.0942], [0.7205, 0.1397], [0.9005, 0.1834], [1.0805, 0.2236]], "one_layer_as_it_lies_in_the_joint": {"method": "HSE06 plus r²SCAN's spin–orbit shift", "band_gap_eV": 5.1}, "bilayer": {"method": "HSE06 plus r²SCAN's spin–orbit shift", "band_gap_eV": 4.84}}, "structure_before_relaxing": {"lattice_angstrom": [[4.794, 0.0, 0.0], [0.0, 6.925, 0.0], [0.0, 0.0, 25.92]], "symbols": ["Sb", "O", "O", "O", "O", "As", "As", "O", "O", "O", "O", "Sb", "Sb", "O", "O", "O", "O", "As", "As", "O", "O", "O", "O", "Sb"], "positions_angstrom": [[3.862, 5.194, 8.607], [3.197, 5.194, 10.51], [3.939, 3.03, 8.804], [0.897, 5.194, 9.353], [3.939, 0.433, 8.804], [1.556, 5.194, 10.895], [3.566, 1.731, 9.728], [1.184, 3.895, 11.82], [1.184, 6.492, 11.82], [1.925, 1.731, 10.113], [4.226, 1.731, 11.27], [1.261, 1.731, 12.016], [4.19, 5.194, 13.904], [3.526, 5.194, 15.807], [4.268, 3.03, 14.1], [1.225, 5.194, 14.65], [4.268, 0.433, 14.1], [1.885, 5.194, 16.192], [3.895, 1.731, 15.025], [1.512, 3.895, 17.116], [1.512, 6.492, 17.116], [2.254, 1.731, 15.41], [4.554, 1.731, 16.567], [1.59, 1.731, 17.313]], "layer": [0, 0, 0, 0, 0, 0, 0, 0, 0, 0, 0, 0, 1, 1, 1, 1, 1, 1, 1, 1, 1, 1, 1, 1]}, "structure": {"lattice_angstrom": [[4.7811, 0.0, 0.0], [0.0, 6.9582, 0.0], [0.0, 0.0, 22.68]], "symbols": ["Sb", "O", "O", "O", "O", "As", "As", "O", "O", "O", "O", "Sb", "Sb", "O", "O", "O", "O", "As", "As", "O", "O", "O", "O", "Sb"], "positions_angstrom": [[3.845, 5.219, 7.008], [3.238, 5.219, 8.923], [3.924, 3.094, 7.167], [0.959, 5.219, 7.662], [3.924, 0.385, 7.167], [1.56, 5.219, 9.271], [3.541, 1.74, 8.059], [1.138, 3.897, 10.187], [1.138, 6.54, 10.187], [1.871, 1.74, 8.44], [4.168, 1.74, 9.659], [1.253, 1.74, 10.371], [4.184, 5.219, 12.309], [3.565, 5.219, 14.24], [4.298, 3.061, 12.493], [1.269, 5.219, 13.021], [4.298, 0.418, 12.493], [1.896, 5.219, 14.621], [3.877, 1.74, 13.409], [1.512, 3.864, 15.513], [1.512, 6.573, 15.513], [2.199, 1.74, 13.756], [4.478, 1.74, 15.018], [1.592, 1.74, 15.671]], "layer": [0, 0, 0, 0, 0, 0, 0, 0, 0, 0, 0, 0, 1, 1, 1, 1, 1, 1, 1, 1, 1, 1, 1, 1]}, "run_times": ["r²SCAN+rVV10 relaxation of the lattice in the DFT code, 2 runs (24 atoms): 228 to 615 s each on 16 vCPUs (AMD EPYC).", "r²SCAN+rVV10 relaxation, 3 runs (12 to 24 atoms): 16 to 95 s each on 16 vCPUs (AMD EPYC).", "r²SCAN+rVV10 single points, 19 runs (24 atoms): 63 to 662 s each on 16 vCPUs (AMD EPYC, Intel Xeon).", "r²SCAN+rVV10 band edges, 4 runs (12 to 24 atoms): 8 to 20 s each on 16 vCPUs (AMD EPYC).", "r²SCAN spin–orbit band edges (12 atoms): 91 s on 16 vCPUs (AMD EPYC).", "HSE06 band edges, 2 runs (12 to 24 atoms): 162 to 165 s each on 16 vCPUs (AMD EPYC).", "r²SCAN spin–orbit band edges (24 atoms): 355 s on 60 vCPUs (Intel Xeon)."]}